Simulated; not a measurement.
{"formula": "Zr3Co7Ni2", "space_group": "R-3m", "property": "orbital make-up of the electronic states", "method": {"name": "r²SCAN, with Löwdin's projections of the states", "program": "our DFT code", "known_error": "In our tests on 61 crystals, our DFT code and VASP agreed within 0.05 eV on a centre and 1 point on a share nine times in ten, but another choice of orbitals often changes a share by 10 to 60% of itself, and typically moves a centre by 0.1 eV, or by 0.3 for an early metal's d and 0.7 for a metal's p."}, "notes": ["Our DFT code projects the states on free atoms' orbitals, made orthogonal by Löwdin's method, and our own script averages over energy, so counts and shares are approximate.", "A shell's centre is the mean energy of the middle 80% of its filled states, over all its element's atoms, and its marks are the means around their 10% and 90% points. Its count includes its share of the bonds, so a formally empty shell has one too.", "Energies are from the Fermi level, and states are counted down to −12 eV, or −17 for Zr 4d. A shell may have gaps between its marks, so its centre is a mean and needn't be a level. Weight in a distant band can pull a mark far out, and the centre too.", "Densities of states are of both spins, and are converged to about 5%, except beside narrow peaks and in dips. Those at the Fermi level are averaged over about 0.1 eV, so beside a steep edge they take in its tail.", "The rest of the states lies in shells that aren't named, such as most elements' outer s, or in no orbital, as between the atoms. Most metals' empty p shells aren't projected on, so their neighbours' counts and shares take in part of that weight.", "The remaining notes are on the crystal's structure and ground state.", "r²SCAN puts the magnetic metals Cr, Fe and Co too low in energy beside many of their compounds, so one that has been made can seem unstable, most of all where that element is among its competing phases.", "r²SCAN can give a metal moments that are too large, or that the real one lacks, and can choose the wrong order."], "structure": {"cell": {"a": 4.735, "c": 24.714}, "sites": [["Zr", "3a", 0, 0, 0], ["Zr", "6c", 0, 0, 0.1369], ["Co", "3b", 0, 0, 0.5], ["Co", "18h", 0.1667, 0.8333, 0.2518], ["Ni", "6c", 0, 0, 0.3332]], "relaxed_in": "r²SCAN", "starting_structure": "a calculated one from the Alexandria database"}, "values": {"filled_shells": {"Zr 4d": {"electrons_per_atom": 3.2, "centre_eV": -2.66, "lower_mark_eV": -4.8, "upper_mark_eV": -0.7}, "Co 3d": {"electrons_per_atom": 7.8, "centre_eV": -2.58, "lower_mark_eV": -4.3, "upper_mark_eV": -0.8}, "Ni 3d": {"electrons_per_atom": 8.8, "centre_eV": -2.1, "lower_mark_eV": -3.8, "upper_mark_eV": -0.8}}, "states_at_the_fermi_level_per_eV_per_atom": 0.55, "mean_states_per_eV_per_atom_in_ranges_from_the_fermi_level": {"−1.5 to 0 eV": 1.17, "−0.3 to 0 eV": 0.76, "0 to 0.3 eV": 0.69, "0 to 1.5 eV": 0.99}, "shares_at_the_fermi_level_percent": {"Co 3d": 53, "Zr 4d": 23, "Ni 3d": 8, "the rest": 15}, "states_at_the_fermi_level_per_eV_per_atom_of_its_element": {"Zr 4d": 0.51, "Co 3d": 0.5, "Ni 3d": 0.27}}, "ground_state": {"method": "r²SCAN", "program": "our DFT code", "energy_above_hull_meV_per_atom": 37, "magnetic_order": "ferromagnetic"}, "notes_on_the_results": {"notes": ["Within 1.5 eV of the Fermi level the density of states, per eV and atom and averaged over about 0.1 eV, is highest (2.02) at the lower end of that range. Within 1.5 eV of the Fermi level it is lowest (0.55) at the Fermi level."]}, "run_times": {"this_property": ["Our DFT code, r²SCAN single point with density of states (12 atoms, 9×9×9 k-mesh, 16×16×16 k-mesh for the density of states, spin-polarised): 98 s on 16 vCPUs (AMD EPYC)."]}}